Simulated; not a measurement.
{"formula": "Sr3IrAg", "space_group": "C2/m", "property": "magnetic moments under pressure", "method": {"name": "r²SCAN, from cells of slightly less and more volume with the shape and atoms relaxed, at 0 K", "program": "dft", "known_error": "In our tests of r²SCAN on three strongly magnetic metals, the net moment's fall with pressure was within 12% of the measured one in two of them, but three times too small in YFe₂, and in 29 crystals whose d ln m/d ln V was 1 or more, another meta-GGA found no magnetic order in half, and typically differed by a factor of two in the rest."}, "notes": ["The values leave out spin–orbit coupling.", "The remaining notes are on the crystal's structure and ground state.", "r²SCAN can give a metal moments that are too large, or that the real one lacks, and can choose the wrong order."], "caution": "Some of these results are doubtful; see the notes after them.", "structure": {"cell": {"a": 17.296, "b": 4.481, "c": 8.974, "beta": 90.53}, "sites": [["Sr", "4i", 0.067, 0, 0.1895], ["Sr", "4i", 0.2335, 0, 0.8046], ["Sr", "4i", 0.3963, 0, 0.4358], ["Ir", "4i", 0.2289, 0, 0.4638], ["Ag", "4i", 0.4221, 0, 0.0713]], "relaxed_in": "r²SCAN", "starting_structure": "a calculated one from the Alexandria database"}, "values": {"log_moment_slope_with_log_volume": -0.5, "hydrostatic_bulk_modulus_GPa": 17.4}, "ground_state": {"method": "r²SCAN", "program": "dft", "energy_above_hull_meV_per_atom": 57, "magnetic_order": "ferromagnetic", "kind_of_order_is_decided_in_this_method": false}, "notes_on_the_results": {"notes": ["With 2% less and more volume (steps of 0.02 in ln V), and the shape and atoms relaxed, in the same magnetic order, the pressure changes by +0.42 and −0.27 GPa, which is a bulk modulus of 17.4 GPa. Each 1% of volume changes a by 0.53%, b by −0.02% and c by 0.48%, and the angles too.", "The integral of the spin density's size, which is 0.18 μB per atom, changes by +0.77% when squeezed and by −1.22% when stretched, so d ln m/d ln V is −0.50. The net moment changes by −0.007 and +0.010 μB per formula unit.", "Its elastic constants didn't settle whether the structure is mechanically stable, and these results are for it with its symmetry kept.", "The remaining notes are on the crystal's structure and ground state.", "The magnetic order is undecided, since the lowest states are too close to rank with confidence."]}, "run_times": {"this_property": ["r²SCAN relaxation in a fixed cell, 9 runs (10 atoms, 270 k-points, spin-polarised): from 60 s to 3.2 min (both of those: 3 steps) on 16 vCPUs, summing to 20 min."]}}